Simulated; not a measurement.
{"formula": "Ag2Zn3F8", "space_group": "C2/m", "property": "refractive index and optical absorption", "method": {"name": "r²SCAN by independent particles, moved to HSE06's gap, without excitons, local fields, phonons or spin–orbit coupling", "program": "dft", "known_error": "In our tests on 54 crystals with direct gaps over 1.2 eV, it missed the refractive index measured below the gap by 3% on average, while Abbe numbers were about a quarter too high, and absorption near the edge was often only half the measured."}, "notes": ["The onsets share the error of HSE06's gap. In our tests on 80 compounds of Cu or Ag, HSE06 missed the measured gap by 0.35 eV on average, and was usually too narrow.", "The remaining notes are on the crystal's structure and ground state.", "r²SCAN puts Cu's and Ag's filled d levels too high, so such a compound's gap is typically 1 to 2 eV too narrow, and can close."], "caution": "Some of these results are doubtful; see the notes after them.", "structure": {"cell": {"a": 10.942, "b": 6.244, "c": 5.277, "beta": 92.03}, "sites": [["Ag", "4i", 0.2786, 0, 0.9839], ["Zn", "2a", 0, 0, 0], ["Zn", "4h", 0, 0.2585, 0.5], ["F", "4i", 0.0974, 0, 0.6749], ["F", "4i", 0.3969, 0, 0.3633], ["F", "8j", 0.0988, 0.223, 0.1886]], "relaxed_in": "r²SCAN", "starting_structure": "a calculated one from the Alexandria database"}, "values": {"refractive_index_at_long_wavelengths": 1.56, "electronic_permittivity": 2.45, "refractive_index_at_589_nm": 1.58, "refractive_index_at_589_nm_by_polarisation": {"at 25° from c": 1.57, "at 23° from a": 1.58, "along b": 1.6}, "birefringence_at_long_wavelengths": 0.028, "birefringence_at_589_nm": 0.03, "abbe_number": 50, "onset_of_direct_absorption_at_1_per_μm_eV": 4.48, "onset_above_band_gap_eV": 0.88, "onset_of_direct_absorption_at_10_per_μm_eV": 6.51, "direct_absorption_at_589_nm_per_μm": 0, "efficiency_of_an_ideal_solar_cell_0.5_μm_thick_by_direct_absorption_percent": 0.1}, "ground_state": {"method": "r²SCAN", "program": "dft", "energy_above_hull_meV_per_atom": 57, "magnetic_order": "none"}, "notes_on_the_results": {"notes": ["Every transition is moved up by 1.55 eV, which makes the least direct gap 3.60 eV, as in HSE06. That is also its band gap.", "The transition across r²SCAN's least direct gap, at Γ, is weak: its Kane energy 2|p|²/m is 0.01 eV, as a mean over polarisations. No transition at that point up to 3.0 eV higher has a mean Kane energy of 1 eV.", "Direct absorption that is under 1 per μm, but can still matter in a thick piece, begins at the least direct gap of 3.60 eV.", "Some polarisation reaches 1 per μm at 4.45 eV, and at 4.57 eV all of them do, a spread of 0.13 eV. The first polarisation lies at 38° from a and the last at 18° from c, 72° apart.", "Up to 11 eV, the mean ε₂, smoothed, has a peak of 1.4 at 7.9 eV.", "Spin–orbit coupling, which is left out, narrows the band gap by 0.06 eV, and may move the onsets by as much."]}, "run_times": {"this_property": ["HSE06 single point with band energies (13 atoms, 50 k-points, bands at 4 k-points): 22 s on 16 vCPUs (AMD EPYC).", "r²SCAN single point with independent-particle optics, 2 runs (13 atoms, 90 k-points): 18 s (1 k-point for the optics, 19 empty bands) and 3.3 min (40 empty bands) on 4 vCPUs (AMD EPYC).", "Together these used 20 vCPU-minutes."]}}